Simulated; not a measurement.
{"material": "AlN with Zn on 16.7% of the cation sites and Ti on 16.7% of the cation sites, as a (0001) film at +1% biaxial strain", "series": ["AlN with 8 X on cation sites and 8 Ti on cation sites, in a cell of 48 formula units, as a film at +1% strain: the element X changes", "AlN with n Zn on cation sites and n Ti on cation sites, in a cell of 48 formula units, as a film at +1% strain: the number n changes", "AlN with 8 Zn on cation sites and 8 Ti on cation sites, in a cell of 48 formula units, as a film: the strain changes", "AlN with 8 Zn on cation sites and 8 X on cation sites, in a cell of 48 formula units, as a film at +1% strain: the element X changes"], "method": "Plane-wave PAW DFT in our DFT code, with static nuclei, in a neutral periodic cell of 48 formula units, Al32Zn8Ti8N48. Structures were searched with the learned potential PET-MAD, which also proposed the steps, and relaxed on r²SCAN+rVV10's forces at the k-point (¼, ¼, ¼). Values in r²SCAN, PBEsol and LDA are each relaxed again in that functional, on its own lattice, and HSE06's are single points on the r²SCAN+rVV10 structures. Energies, gaps and charges are taken on four k-points that include Γ, after a search for lower electronic states, which also tries spin in the main method, and in the others if the gap is narrow. A gap is between the last filled and the first empty level there, a defect's included. The smooth cutoff is centred at 570 eV, or 510 eV in HSE06. The film is a bulk cell with no surfaces, whose plane is held at this strain from the same composition's stress-free wurtzite phase (positive is tensile). Its height is free. The cations are in one fixed quasi-random arrangement. Coordinations are Hoppe's effective ones, with their weighted bond lengths. The dopants' and vacancies' sites aren't searched again in the reversed state, so it can differ in energy. Uniform reversal is a climbing elastic band on which the columns of atoms along c are held in step. The atoms are otherwise free. A barrier is its top over the starting state. That top wasn't tested for a second unstable direction, so a lower way may lie beside it. The polarisation is half the charge that a reversal moves along c, by Berry phases. Those phases, and the images' and the reversed state's energies, are at (¼, ¼, ¼). The steepest slope is the field along c at which the band's own path would run downhill throughout. Nothing is relaxed in a field, so it only estimates the intrinsic coercive field. Real films switch by nuclei and moving walls, at lower fields. The free path holds no atoms, and its barrier depends on the cell's size. It was searched with PET-MAD, on which its way between the saddles rests. The other methods have only the saddle that is highest in the main one.", "known_errors": ["The checks against measurements give mean differences, for r²SCAN+rVV10 unless another method is named. Our marks were set beforehand. A value's is in brackets, and changes between compositions or stresses have to be within 50% of their size, with 80% going the right way.", "The polarisation, against the remanent one of AlScN, AlBN, AlYN, AlGdN, GaScN and ZnMgO films: 7% off on 15 values (mark 10%); the changes are 37% off; 6 of 6 go the right way. This met our marks.", "The steepest slope of a uniform reversal's energy against its polarisation, in stress-free cells, against alloy films' coercive fields: 4.0 times as large on 9 values (mark 50%). This missed our marks. In clamped AlScN it's 6 times. Films switch by nuclei and moving walls.", "That slope's relative changes, against those of coercive fields: the changes are 39% off; 12 of 14 go the right way. This met our marks.", "Barriers have no measured values. Other dopants weren't checked, nor the effects of vacancies.", "VASP's r²SCAN+rVV10 differs by 1% on 6 barriers (of 228 meV per formula unit on average).", "In undoped crystals, on 24 barriers (of 409 meV per formula unit on average), the differences from the RPA are 3% for r²SCAN+rVV10, 4% for r²SCAN, 8% for PBEsol, 4% for LDA and 2% for HSE06.", "The free path is searched twice, the second time harder, and the lower sound one is kept. ", "Our DFT code warns that the Berry phases' mesh is coarse, but 2×2×4 k-points changed 7 polarisations by 0.2% at most.", "Another quasi-random arrangement of the dopants changed 12 uniform barriers by 4% on average, and 19 meV per formula unit at most."], "starting_state": {"r²SCAN+rVV10": {"a_A": 3.195, "c_A": 4.986, "c_over_a": 1.56, "mean_u": 0.3871, "least_and_most_buckling_of_a_column_A": [0.43, 0.64], "volume_per_cation_site_A3": 22.04, "by_element": {"Al": {"coordination": 3.9, "bond_A": 1.898, "bader_charge_e": 2.5}, "Zn": {"coordination": 3.9, "bond_A": 2.033, "bader_charge_e": 1.11}, "Ti": {"coordination": 3.9, "bond_A": 1.927, "bader_charge_e": 2.04}, "N": {"coordination": 3.9, "bond_A": 1.919, "bader_charge_e": -2.19}}, "mean_stress_in_the_plane_GPa": 3.7}, "gap_eV": {"r²SCAN+rVV10": 1.62, "HSE06": 2.55}}, "uniform_reversal": {"by the layered hexagonal structure": {"motion": "Each buckled layer flattens, and buckles the other way.", "barrier_meV_per_formula_unit": {"r²SCAN+rVV10": 261.0, "r²SCAN": 269.1, "PBEsol": 228.5, "LDA": 228.5, "HSE06": 265.8}, "polarisation_uC_per_cm2": {"r²SCAN+rVV10": 123.7, "r²SCAN": 123.8, "PBEsol": 122.7, "LDA": 124.2}, "steepest_slope_as_a_field_there_and_back_MV_per_cm": {"r²SCAN+rVV10": [24.4, 23.5], "r²SCAN": [25.0, 24.1], "PBEsol": [21.5, 20.8], "LDA": [21.9, 21.2]}, "reversed_state's_energy_meV_per_formula_unit": {"r²SCAN+rVV10": -2.4, "r²SCAN": -2.2, "PBEsol": -2.4, "LDA": -2.6}, "r²SCAN+rVV10": {"anions'_mean_travel_against_the_cations_A": 1.126, "effective_charge_of_an_anion_over_that_travel_e": -3.02, "images": {"charge_switched_uC_per_cm2": [0.0, 7.9, 19.2, 35.6, 59.0, 88.9, 122.0, 156.1, 187.6, 212.0, 228.2, 239.4, 247.5], "energy_meV_per_formula_unit": [0.0, 13.0, 48.3, 103.0, 172.2, 235.4, 261.0, 234.1, 167.0, 96.1, 44.0, 10.2, -2.4], "largest_force_left_eV_per_A": 0.07}}, "top": {"r²SCAN+rVV10": {"a_A": 3.195, "c_A": 4.454, "c_over_a": 1.394, "mean_u": 0.499, "least_and_most_buckling_of_a_column_A": [-0.01, 0.02], "volume_per_cation_site_A3": 19.69, "by_element": {"Al": {"coordination": 3.7, "bond_A": 1.855, "bader_charge_e": 2.52}, "Zn": {"coordination": 3.7, "bond_A": 1.956, "bader_charge_e": 1.14}, "Ti": {"coordination": 4.0, "bond_A": 1.912, "bader_charge_e": 2.04}, "N": {"coordination": 3.7, "bond_A": 1.878, "bader_charge_e": -2.21}}, "mean_stress_in_the_plane_GPa": -22.4}, "gap_eV": {"r²SCAN+rVV10": 0.44, "HSE06": 1.38}}}}, "lowest_free_path_found": {"search": "PET-MAD relaxed 10 paths, towards 1 reversed state. The one that was kept, by its r²SCAN+rVV10 top, began as the route by the layered hexagonal structure, taken as a moving front. It has 15 high summits in PET-MAD, of which r²SCAN+rVV10 refined 2.", "barrier_meV_per_formula_unit": {"r²SCAN+rVV10": 77.1, "r²SCAN": 74.7, "PBEsol": 71.2, "LDA": 73.7, "HSE06": 74.4}, "r²SCAN+rVV10": {"barrier_eV_per_cell": 3.7, "barrier_over_the_lowest_uniform_one": 0.3, "columns_at_the_top": {"under a fifth of the way": 6, "on their way": 1, "over four fifths of the way": 17}}, "top": {"r²SCAN+rVV10": {"a_A": 3.195, "c_A": 5.009, "c_over_a": 1.568, "mean_u": 0.5551, "least_and_most_buckling_of_a_column_A": [-0.64, 0.58], "volume_per_cation_site_A3": 22.14, "by_element": {"Al": {"coordination": 3.9, "bond_A": 1.892, "bader_charge_e": 2.5}, "Zn": {"coordination": 3.8, "bond_A": 2.015, "bader_charge_e": 1.11}, "Ti": {"coordination": 3.9, "bond_A": 1.923, "bader_charge_e": 2.04}, "N": {"coordination": 3.8, "bond_A": 1.912, "bader_charge_e": -2.19}}, "mean_stress_in_the_plane_GPa": 1.4}, "gap_eV": {"r²SCAN+rVV10": 1.15, "HSE06": 2.06}}}, "changes": {"from": "AlN with Zn on 16.7% of the cation sites and Ti on 16.7% of the cation sites, as a (0001) film at 0% biaxial strain", "the barrier to uniform reversal by the layered hexagonal structure, in meV per formula unit": {"r²SCAN+rVV10": -67.2, "r²SCAN": -65.8, "PBEsol": -65.1, "LDA": -68.2, "HSE06": -66.1, "methods_agree_on_the_sign": "yes"}, "the barrier on the lowest free path found, in meV per formula unit": {"r²SCAN+rVV10": -14.0, "r²SCAN": -13.0, "PBEsol": -15.8, "LDA": -16.8, "HSE06": -13.7, "methods_agree_on_the_sign": "yes"}, "the polarisation that reverses by the layered hexagonal structure, in μC/cm²": {"r²SCAN+rVV10": -5.1, "r²SCAN": -4.8, "PBEsol": -5.3, "LDA": -5.6, "methods_agree_on_the_sign": "yes"}}, "r²SCAN+rVV10_structure_at_the_top_by_the_layered_hexagonal_structure": {"cell_A": [[9.586, 0.0, 0.0], [0.0, 11.069, 0.0], [0.0, 0.0, 8.909]], "fractional_positions": {"Al": "0.9986 0.0055 0.9738; 0.1652 0.2493 0.9746; 0.0006 0.1649 0.2229; 0.9931 0.0022 0.4698; 0.1651 0.2485 0.4694; 0.0010 0.1661 0.7208; 0.1626 0.4143 0.7198; 0.9968 0.6722 0.2260; 0.1688 0.9234 0.2230; 0.9979 0.4995 0.4699; 0.9931 0.6669 0.7184; 0.1645 0.9227 0.7211; 0.3337 0.1658 0.2292; 0.4993 0.4101 0.2211; 0.5008 0.2472 0.4821; 0.3354 0.5010 0.9586; 0.5037 0.7483 0.9514; 0.5000 0.9214 0.2176; 0.5083 0.7522 0.4928; 0.5031 0.9197 0.7275; 0.8337 0.2460 0.9624; 0.6632 0.1633 0.2250; 0.6681 0.9979 0.4701; 0.8320 0.2461 0.4815; 0.6684 0.1613 0.7194; 0.8368 0.4133 0.7182; 0.6648 0.4961 0.9543; 0.8321 0.9218 0.2092; 0.6680 0.4988 0.4903; 0.8289 0.7558 0.4750; 0.6739 0.6670 0.7260; 0.8330 0.9190 0.7347", "Zn": "0.1685 0.4147 0.2245; 0.3364 0.0017 0.9683; 0.3399 0.0030 0.4761; 0.3275 0.1605 0.7135; 0.5014 0.4142 0.7244; 0.3327 0.6728 0.7219; 0.6640 0.9997 0.9737; 0.8276 0.7528 0.9678", "Ti": "0.0022 0.4983 0.9753; 0.1678 0.7547 0.9643; 0.1648 0.7542 0.4790; 0.4966 0.2488 0.9582; 0.3375 0.6670 0.2215; 0.3361 0.4972 0.4881; 0.8306 0.4109 0.2265; 0.6693 0.6664 0.2177", "N": "0.0009 0.0009 0.2212; 0.1627 0.2450 0.2193; 0.9977 0.1675 0.4711; 0.1607 0.4173 0.4843; 0.9992 0.0023 0.7213; 0.1576 0.2532 0.7236; 0.9986 0.1694 0.9717; 0.1708 0.4178 0.9586; 0.9940 0.5071 0.2182; 0.1621 0.7538 0.2216; 0.9950 0.6641 0.4690; 0.1554 0.9158 0.4700; 0.9967 0.5020 0.7255; 0.1544 0.7544 0.7205; 0.0023 0.6652 0.9739; 0.1569 0.9165 0.9727; 0.3329 0.9993 0.2228; 0.5028 0.2479 0.2187; 0.3330 0.1794 0.4549; 0.5060 0.4148 0.4584; 0.3329 0.9878 0.7204; 0.5061 0.2439 0.7238; 0.3300 0.1743 0.9883; 0.4986 0.4221 0.9856; 0.3404 0.5017 0.2265; 0.5053 0.7523 0.2222; 0.3406 0.6703 0.4586; 0.5092 0.9097 0.4673; 0.3269 0.4995 0.7162; 0.5116 0.7505 0.7217; 0.3386 0.6656 0.9843; 0.5013 0.9057 0.9763; 0.6675 0.0008 0.2364; 0.8321 0.2440 0.2219; 0.6675 0.1677 0.4722; 0.8343 0.4143 0.4697; 0.6692 0.9990 0.7060; 0.8336 0.2495 0.7209; 0.6697 0.1716 0.9710; 0.8301 0.4123 0.9746; 0.6650 0.4944 0.2228; 0.8346 0.7549 0.2361; 0.6677 0.6618 0.4676; 0.8351 0.9179 0.4697; 0.6780 0.5022 0.7210; 0.8336 0.7521 0.7068; 0.6612 0.6576 0.9758; 0.8409 0.9211 0.9726"}}, "run_times": ["one route's r²SCAN+rVV10 relaxations and elastic bands in our DFT code, with starts and steps from PET-MAD (96 atoms): 736 s on 8 vCPUs (AMD EPYC 9755).", "a search for paths with PET-MAD, and its r²SCAN+rVV10 saddles in our DFT code, 2 runs (96 atoms): 2,010 to 7,412 s each on 16 vCPUs (AMD EPYC 9755, Intel Xeon 6975P-C).", "r²SCAN+rVV10 single points in our DFT code, with a search for lower electronic states and Bader charges (96 atoms): 579 s on 8 vCPUs (AMD EPYC 9755).", "the phases, bands and saddle relaxed again in r²SCAN, in our DFT code, with steps from PET-MAD (96 atoms): 546 s on 8 vCPUs (AMD EPYC 9755).", "r²SCAN single points in our DFT code, with a search for lower electronic states (96 atoms): 659 s on 8 vCPUs (AMD EPYC 9755).", "the phases, bands and saddle relaxed again in PBEsol, in our DFT code, with steps from PET-MAD (96 atoms): 357 s on 8 vCPUs (AMD EPYC 9755).", "PBEsol single points in our DFT code, with a search for lower electronic states (96 atoms): 309 s on 8 vCPUs (AMD EPYC 9755).", "the phases, bands and saddle relaxed again in LDA, in our DFT code, with steps from PET-MAD (96 atoms): 356 s on 8 vCPUs (AMD EPYC 9755).", "LDA single points in our DFT code, with a search for lower electronic states (96 atoms): 217 s on 8 vCPUs (AMD EPYC 9755).", "HSE06 single points in our DFT code, with a search for lower electronic states (96 atoms): 74 s on one H100.", "r²SCAN+rVV10 single points in our DFT code, with a search for lower electronic states and Berry phases (96 atoms): 462 s on 8 vCPUs (AMD EPYC 9755).", "r²SCAN single points in our DFT code, with a search for lower electronic states and Berry phases (96 atoms): 422 s on 8 vCPUs (AMD EPYC 9755).", "PBEsol single points in our DFT code, with a search for lower electronic states and Berry phases (96 atoms): 192 s on 8 vCPUs (AMD EPYC 9755).", "LDA single points in our DFT code, with a search for lower electronic states and Berry phases (96 atoms): 267 s on 8 vCPUs (AMD EPYC 9755)."]}